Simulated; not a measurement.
{"material": "amorphous Sb₂₀Ge₁₉S₄₅Te₁₆", "family": "infrared chalcogenide glasses", "design": {"base": "S", "second": "Te", "second_percent": 16, "third": "Sb", "third_percent": 20, "fourth": "Ge", "fourth_percent": 19}, "nominal_atomic_percent": {"Ge": 19.0, "S": 45.0, "Sb": 20.0, "Te": 16.0}, "method": "One cell of this glass, which learned potentials quenched from the melt and DFT then relaxed. One cell's values scatter about the glass's. The melts were cooled under a load, which was chosen to bring six trial glasses near their measured densities. So fast a quench leaves more disorder than a real glass has, and the composition may really crystallise or unmix. VASP then calculated the cells in r²SCAN+rVV10 at one k-point, without spin. A cell counts as relaxed if no force is over 0.15 eV/Å. A learned potential proposes how the ions follow a strain or a field, and directions in which it slides are pinned. That can leave one cell's modulus a fifth too high. The moduli are Voigt's averages, an upper bound. Neighbours are counted within 0.4 Å of the sum of their covalent radii but not across four-membered rings, and their means are over the atoms. The mean bond length averages each kind of bond's median. The formation energy is from the elements' crystals and molecules, whose runs had their own cutoff and k-meshes, with no correction. The electrons' responses are plain r²SCAN's. The spectrum is of independent electrons on a finer mesh, with the empty bands raised by HSE06's shift. Tauc's line is fitted where α is 100,000 to 400,000 per cm. The index is at 1550 nm, from that spectrum alone. The index leaves out the defects' absorption, below the Tauc gap or under 0.25 eV in r²SCAN. A nearly gapless cell's index can be a fifth from the others'.", "check_against_measurements": {"summary": "Against measurements on chalcogenide films and glasses, this method's mean error, and its root-mean-square error in a change, were: density 3% low and 4% (32 cases, and 1 with no value); Young's modulus 14% low and 20% (32 cases); index 7% high and 11% (18 cases); dielectric constant κ 4% high and 24% (8 cases, and 2 with no value); Tauc gap 22% low and 29% (27 cases). Over amorphous materials of all sorts, they were 1% high and 2% for 50 bond lengths, and 1% high and 13% for 53 coordination numbers. Between like materials the Tauc gap did no better than predicting no change. There were too few cases to judge dielectric constant κ. No formation energy or thermal conductivity was compared.", "properties": {"density": {"bar": "met", "least_change_taken_as_resolved": "10%"}, "Young's modulus": {"bar": "missed, with an error in a change of 20%, against a bar of 13% and 44% for predicting no change", "least_change_taken_as_resolved": "22%"}, "refractive index": {"bar": "missed, with an error in a change of 11%, against a bar of 3.5% and 22% for predicting no change", "least_change_taken_as_resolved": "13%"}, "mean bond length": {"bar": "missed, with an error in a change of 2.7% among films, against a bar of 2% and 22% for predicting no change", "least_change_taken_as_resolved": "4%"}, "mean coordination number": {"bar": "missed, with an error in a change of 13% (15% among films), against a bar of 10% and 69% for predicting no change", "least_change_taken_as_resolved": "17%"}}, "failed": {"Tauc gap, between like materials": "an error in a change of 29%, against a bar of 9% and 24% for predicting no change"}}, "atoms_in_the_cell": {"Ge": 19, "S": 45, "Sb": 20, "Te": 16}, "density_g_per_cm3": 4.115, "youngs_modulus_gpa": 17.998, "mean_coordination": 2.58, "mean_bond_length_angstrom": 2.462, "formation_energy_ev_per_atom": -0.18, "static_dielectric_constant": 14.521, "refractive_index": 2.842, "tauc_gap_ev": 1.491, "bulk_modulus_gpa": 14.259, "shear_modulus_gpa": 6.978, "electronic_dielectric_constant": 7.678, "hse06_gap_between_levels_at_gamma_ev": 1.122, "failures": [], "structure_from_the_learned_potential": {"cubic_cell_side_angstrom": 14.193, "positions_angstrom": {"Ge": [[2.522, 5.501, 5.837], [10.936, 9.521, 11.819], [4.518, 4.435, 12.152], [9.696, 10.114, 5.443], [5.336, 13.338, 2.634], [0.742, 11.73, 1.128], [13.089, 3.692, 9.858], [13.791, 1.476, 7.196], [11.46, 12.793, 5.877], [11.052, 6.34, 9.67], [10.451, 2.767, 1.29], [1.034, 8.02, 5.679], [1.258, 3.296, 11.625], [7.172, 5.204, 1.391], [5.099, 4.402, 7.547], [8.067, 7.14, 4.46], [8.714, 0.744, 13.103], [0.24, 11.685, 4.527], [8.203, 5.582, 7.645]], "S": [[8.282, 3.407, 8.153], [5.537, 9.552, 12.44], [3.366, 6.384, 12.136], [3.144, 3.869, 4.444], [3.228, 7.667, 5.528], [9.945, 11.479, 7.151], [12.501, 10.132, 13.308], [3.373, 2.871, 10.982], [11.082, 4.31, 10.588], [9.097, 7.912, 2.587], [0.472, 9.28, 3.897], [10.076, 0.515, 5.964], [6.826, 6.804, 13.795], [12.159, 7.85, 10.938], [6.659, 0.809, 12.312], [8.953, 6.915, 9.315], [0.45, 5.124, 10.62], [6.154, 6.432, 7.534], [8.509, 2.532, 0.258], [12.884, 3.45, 7.634], [11.15, 1.021, 2.494], [1.952, 12.155, 2.961], [9.218, 8.335, 12.575], [13.915, 1.848, 10.864], [2.961, 4.984, 7.926], [10.516, 11.36, 10.641], [6.473, 4.596, 11.145], [1.259, 9.637, 0.489], [0.403, 9.121, 7.469], [12.853, 11.855, 2.059], [7.803, 8.95, 5.746], [2.155, 6.652, 2.115], [1.753, 1.592, 7.712], [10.173, 4.39, 2.78], [1.453, 3.192, 13.829], [13.635, 1.162, 4.99], [12.187, 6.425, 7.782], [9.268, 5.661, 5.662], [10.171, 0.759, 11.407], [0.343, 5.921, 5.494], [11.939, 3.239, 13.894], [9.473, 11.511, 3.712], [7.366, 0.095, 2.861], [11.548, 8.886, 5.269], [4.962, 1.041, 6.322]], "Sb": [[11.353, 2.174, 4.705], [7.792, 12.988, 4.89], [5.882, 8.04, 10.416], [0.187, 5.873, 0.824], [7.408, 9.261, 14.006], [4.305, 7.011, 0.153], [13.749, 1.984, 0.839], [6.204, 2.821, 9.392], [5.446, 3.279, 5.138], [5.469, 11.684, 8.119], [2.683, 0.613, 5.611], [10.113, 6.19, 1.115], [3.716, 0.192, 13.77], [2.574, 9.111, 2.487], [1.042, 13.076, 9.061], [11.382, 10.045, 1.282], [11.42, 12.99, 12.317], [6.965, 12.736, 11.203], [12.132, 8.899, 7.684], [2.731, 10.447, 11.407]], "Te": [[3.702, 1.155, 2.283], [7.429, 13.738, 8.62], [3.515, 8.936, 9.176], [4.105, 12.899, 10.516], [14.143, 3.906, 2.829], [12.469, 7.422, 2.261], [9.388, 12.685, 0.097], [12.54, 13.713, 8.396], [4.7, 4.182, 0.631], [0.13, 10.794, 10.367], [5.812, 6.317, 3.515], [1.106, 13.334, 13.327], [2.259, 12.103, 6.634], [7.438, 10.063, 9.248], [5.349, 11.483, 4.439], [5.005, 12.029, 0.402]]}}, "structure_relaxed_by_dft": {"cubic_cell_side_angstrom": 14.335, "positions_angstrom": {"Ge": [[2.493, 5.649, 5.923], [11.026, 9.446, 12.125], [4.297, 4.078, 12.298], [9.896, 10.122, 5.659], [5.614, 13.42, 2.63], [0.934, 11.96, 1.157], [13.026, 3.569, 9.775], [13.744, 1.452, 7.059], [11.663, 12.785, 5.863], [11.167, 6.381, 9.799], [10.538, 3.013, 1.174], [0.961, 8.161, 5.736], [1.231, 3.061, 11.313], [7.183, 5.34, 1.665], [5.123, 4.594, 7.622], [8.158, 7.31, 4.649], [8.341, 0.831, 13.955], [0.34, 12.001, 4.527], [8.266, 5.712, 7.768]], "S": [[8.296, 3.538, 8.225], [5.665, 9.642, 12.641], [3.379, 6.399, 12.241], [3.156, 4.053, 4.51], [3.17, 7.822, 5.602], [10.185, 11.56, 7.304], [12.635, 10.1, 13.546], [3.167, 2.479, 10.515], [11.09, 4.307, 10.604], [9.262, 8.075, 2.811], [0.431, 9.49, 3.975], [10.178, 0.329, 5.812], [6.853, 6.751, 14.035], [12.271, 7.839, 11.145], [6.645, 1.148, 12.345], [9.093, 7.061, 9.4], [0.373, 4.911, 10.325], [6.221, 6.607, 7.649], [8.713, 3.105, 14.262], [12.577, 3.28, 7.566], [11.101, 1.069, 2.162], [2.108, 12.392, 3.005], [9.287, 8.236, 12.788], [13.785, 1.725, 10.825], [2.984, 5.135, 8.01], [10.621, 11.276, 10.913], [6.323, 4.623, 11.228], [1.247, 9.808, 0.579], [0.412, 9.26, 7.566], [13.162, 12.431, 1.838], [7.969, 9.065, 6.038], [2.101, 6.702, 2.262], [1.532, 1.818, 7.588], [10.388, 4.439, 2.883], [1.445, 3.199, 13.555], [13.635, 0.995, 4.856], [12.405, 6.459, 7.969], [9.329, 5.747, 5.783], [9.778, 0.269, 11.829], [0.307, 6.031, 5.54], [12.081, 3.665, 13.997], [9.655, 11.426, 3.859], [7.607, 0.026, 3.117], [11.709, 8.847, 5.47], [4.885, 1.23, 6.283]], "Sb": [[11.363, 1.995, 4.477], [7.936, 12.878, 5.03], [5.949, 8.101, 10.647], [0.213, 5.877, 0.836], [7.483, 9.191, 14.221], [4.299, 6.937, 0.048], [13.868, 2.072, 0.364], [6.186, 2.983, 9.471], [5.472, 3.526, 5.16], [5.46, 11.671, 8.428], [2.621, 0.851, 5.547], [10.26, 6.34, 1.327], [4.027, 0.434, 13.854], [2.508, 9.115, 2.568], [1.162, 13.356, 9.089], [11.615, 10.482, 1.465], [11.371, 12.853, 12.686], [7.562, 13.347, 11.382], [12.311, 8.935, 7.883], [2.776, 10.623, 11.622]], "Te": [[4.104, 1.171, 2.305], [7.374, 13.894, 8.663], [3.597, 9.063, 9.386], [4.154, 12.934, 10.676], [0.24, 3.639, 2.578], [12.686, 7.373, 2.296], [9.536, 12.094, 0.355], [12.717, 13.751, 8.335], [4.825, 4.263, 0.974], [0.23, 11.083, 10.413], [5.875, 6.584, 3.759], [1.436, 13.462, 13.462], [2.368, 12.416, 6.594], [7.519, 10.178, 9.483], [5.529, 11.44, 4.272], [5.365, 12.39, 0.261]]}}, "run_times": ["melt and quench on a learned NEP in LAMMPS, and an anneal on PET-MAD-S 1.6, 6 runs (100 atoms): 692 to 1,463 s each on 4 vCPUs (AMD EPYC, Intel Xeon).", "r²SCAN+rVV10 relaxation in VASP, 6 runs (100 atoms): 647 to 1,716 s each on 16 vCPUs (AMD EPYC, Intel Xeon).", "r²SCAN response to a field in VASP, 4 runs (100 atoms): 1,034 to 3,079 s each on 16 vCPUs (AMD EPYC, Intel Xeon).", "r²SCAN+rVV10 force constants in VASP, 3 runs (100 atoms): 581 to 1,011 s each on 16 vCPUs (AMD EPYC, Intel Xeon).", "r²SCAN+rVV10 elastic constants in VASP, 5 runs (100 atoms): 947 to 1,318 s each on 16 vCPUs (AMD EPYC, Intel Xeon).", "HSE06 levels in VASP, 4 runs (100 atoms): 208 to 229 s each on 16 vCPUs (AMD EPYC).", "r²SCAN optical spectrum in VASP, 4 runs (100 atoms): 644 to 836 s each on 16 vCPUs (AMD EPYC, Intel Xeon).", "r²SCAN+rVV10 force constants in VASP, with no result: 266 s on 16 vCPUs (Intel Xeon).", "r²SCAN+rVV10 elastic constants in VASP, with no result: 1,709 s on 16 vCPUs (AMD EPYC)."]}